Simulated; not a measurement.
{"formula": "SrCa4(PO4)3F", "space_group": "P6_3", "property": "Bader charges", "method": {"name": "r²SCAN, with Bader's analysis of the density", "program": "our DFT code", "known_error": "In our tests on over 100 crystals, our DFT code's and VASP's mean charges of an element differed by 0.01 e in the median, and by about 0.3 e at most, in perchlorates, where our DFT code's match a calculation with all the electrons."}, "notes": ["A Bader charge is not an oxidation state: in a salt it's usually smaller, and in an alloy it also counts how the atoms share the space.", "Our own script averages the atoms' charges, and gives any maximum of the density on a bond between two like atoms of a non-metal or metalloid to those atoms.", "The remaining notes are on the crystal's structure and ground state.", "The gap in r²SCAN is typically 20 to 30% too narrow, by our tests."], "values": {"mean_charges_e": {"Sr": 1.66, "Ca": 1.67, "P": 3.86, "O": -1.59, "F": -0.85}, "mean_basin_volumes_Å3": {"Sr": 15.5, "Ca": 11.9, "P": 2.8, "O": 14.9, "F": 17.1}}, "structure": {"cell": {"a": 9.402, "c": 6.987}, "sites": [["Sr", "2b", "1/3", "2/3", -0.0023], ["Ca", "2b", "1/3", "2/3", 0.4977], ["Ca", "6c", 0.0071, 0.2476, 0.2475], ["P", "6c", 0.0278, 0.3927, 0.7497], ["O", "6c", 0.0752, 0.3247, 0.5756], ["O", "6c", 0.0956, 0.3517, 0.9293], ["O", "6c", 0.113, 0.5817, 0.7306], ["O", "6c", 0.1597, 0.6844, 0.2636], ["F", "2a", 0, 0, 0.2686]], "relaxed_in": "r²SCAN", "starting_structure": "a calculated one from the Materials Project"}, "ground_state": {"method": "r²SCAN", "program": "our DFT code", "energy_above_hull_meV_per_atom": 4, "magnetic_order": "none"}, "run_times": {"this_property": ["Our DFT code, r²SCAN single point with Bader charges (42 atoms, 96 k-points): 33 s on 16 vCPUs (AMD EPYC)."]}}